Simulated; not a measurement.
{"formula": "AgGaS2", "space_group": "I-42d", "property": "thermal expansion", "method": {"name": "the quasi-harmonic approximation to first order (Grüneisen's relation), by finite displacements in r²SCAN", "program": "The DFT code for the forces and stresses, with our own scripts for the phonons and their sums", "known_error": "In our test of r²SCAN on 31 insulators without moments, mostly simple and all bonded in three dimensions, the mean coefficient near 300 K was typically 9% from the measured one, and nine in ten were within 20%, while the seven whose axes were compared, all uniaxial, were typically 1 × 10⁻⁶/K off along an axis and 4 at worst, which a crystal that expands more may exceed."}, "notes": ["The phonons are frozen waves at 6 special wavevectors, in supercells of up to 32 atoms, with the crystal pulled and pushed by up to 0.8%.", "The modes and the stiffness are kept as at 0 K, so above 300 K a real crystal's coefficient usually rises further than these do.", "The full quasi-harmonic approximation, which lets the crystal soften as it swells and here, as a simplification, takes each frequency as a straight line in the strain, tends to overshoot in insulators.", "The listed modes are at the volume of 0 K, and their Grüneisen parameters are for pressure from all sides. A single mode's is less sure than a group's, above all at a low frequency.", "Left out are defects, melting and other changes of phase, and any anharmonicity beyond the modes' shift with strain.", "A mean coefficient is over the directions, and at one temperature unless a range is named. The bulk moduli are Reuss's bound. Those at 0 and 300 K are the static lattice's at those temperatures' volumes, so they have only the softening that comes from swelling. The modes are grouped by frequency, and their Grüneisen parameters are weighted by heat capacity. Those, the thermal pressures and any compliances are at the volume of 0 K with zero-point motion, and the mean coefficient is the thermal pressure over three times the modulus there.", "Wavevectors q are in the reciprocal axes of the conventional cell.", "The remaining notes are on the crystal's structure and ground state.", "r²SCAN puts Cu's and Ag's filled d levels too high, so such a compound's gap is typically 0.6 to 1.1 eV too narrow, and can close."], "structure": {"cell": {"a": 5.756, "c": 10.392}, "sites": [["Ag", "4a", 0, 0, 0], ["Ga", "4b", 0, 0, 0.5], ["S", "8d", 0.2893, 0.25, 0.125]], "relaxed_in": "r²SCAN", "starting_structure": "a calculated one from the Materials Project"}, "values": {"mean_linear_expansion_at_300_K_1e-6_per_K": 7.2, "expansion_by_axis_at_300_K_1e-6_per_K": {"a": 13.1, "b": 13.1, "c": -4.5}, "thermal_pressure_by_axis_at_300_K_MPa_per_K": {"a": 1.7, "b": 1.7, "c": 1.2}, "compliances_at_0_K_per_TPa": {"S11 + S12": 16.5, "S13": -12.3, "S33": 31.2}, "mean_linear_expansion_by_temperature_1e-6_per_K": {"100 K": 2.9, "200 K": 6.1, "300 K": 7.2, "400 K": 7.7, "500 K": 7.9, "700 K": 8.2, "1000 K": 8.3, "1300 K": 8.3}, "mean_linear_expansion_from_300_to_1000_K_1e-6_per_K": 8.0, "fully_quasi_harmonic_expansion_at_300_K_1e-6_per_K": 7.5, "mean_gruneisen_parameter_at_300_K": 0.83, "mean_frequency_by_third_of_the_modes_cm-1": {"lowest": 58, "middle": 183, "highest": 337}, "gruneisen_parameter_by_third_of_the_modes": {"lowest": -0.1, "middle": 1.3, "highest": 1.4}, "part_of_mean_expansion_by_third_of_the_modes_1e-6_per_K": {"lowest": -0.2, "middle": 4.0, "highest": 3.5}, "thermal_pressure_at_300_K_MPa_per_K": 1.5, "zero_point_swelling_percent_of_volume": 0.49, "volume_at_300_K_Å3_per_atom": 21.7, "density_at_300_K_g_per_cm3": 4.62, "static_bulk_modulus_GPa": 68, "bulk_modulus_at_0_K_GPa": 67, "bulk_modulus_at_300_K_GPa": 66, "heat_capacity_at_constant_pressure_at_300_K_J_per_K_mol_atoms": 22.9, "specific_heat_at_300_K_J_per_g_K": 0.378, "calculated_wavevectors": [{"at": "q = (1/4, 0, 1/4)", "percent_of_zone": 12.5, "modes_as_cm-1_and_gruneisen_parameter": [[26, -2.1], [35, -1.7], [39, -1.6], [46, -0.7], [56, 1.3], [62, 1.4], [80, 0.8], [95, 0.8], [97, 1.2], [150, 1.1], [157, 0.9], [178, 0.75], [201, 1.63], [220, 1.75], [224, 1.62], [237, 1.53], [286, 1.48], [313, 1.37], [324, 1.42], [333, 1.3], [352, 1.42], [357, 1.5], [360, 1.21], [375, 1.25]]}, {"at": "q = (1/4, 0, 3/4)", "percent_of_zone": 12.5, "modes_as_cm-1_and_gruneisen_parameter": [[36, -1.6], [43, -0.8], [45, -0.2], [52, 0.2], [58, 0.6], [59, 1.1], [87, 0.2], [94, 0.1], [121, 0.8], [149, 1.2], [159, 1.3], [165, 0.9], [199, 1.83], [215, 1.89], [224, 1.46], [234, 1.55], [294, 1.46], [311, 1.39], [325, 1.36], [333, 1.27], [350, 1.47], [353, 1.51], [366, 1.19], [373, 1.2]]}, {"at": "q = (1/4, 1/4, 1/2)", "percent_of_zone": 25.0, "modes_as_cm-1_and_gruneisen_parameter": [[35, -1.0], [40, -0.6], [41, -1.8], [47, 0.0], [60, 0.3], [61, 1.1], [86, 0.8], [95, 0.3], [118, 0.9], [146, 1.2], [159, 1.1], [171, 0.85], [202, 1.74], [213, 1.73], [229, 1.59], [232, 1.53], [288, 1.48], [310, 1.39], [325, 1.39], [334, 1.3], [350, 1.45], [354, 1.46], [363, 1.22], [372, 1.26]]}, {"at": "q = (1/4, 1/4, 0)", "percent_of_zone": 12.5, "modes_as_cm-1_and_gruneisen_parameter": [[32, -1.2], [33, -3.2], [41, -0.1], [42, -0.8], [62, 1.4], [69, 0.7], [82, 0.7], [97, 1.1], [101, 1.1], [145, 0.9], [157, 0.9], [177, 0.97], [202, 1.72], [219, 1.56], [227, 1.6], [233, 1.56], [285, 1.49], [308, 1.38], [326, 1.43], [337, 1.31], [349, 1.42], [356, 1.45], [360, 1.23], [375, 1.28]]}, {"at": "q = (1/4, 1/4, 1)", "percent_of_zone": 12.5, "modes_as_cm-1_and_gruneisen_parameter": [[40, -1.0], [40, -1.0], [51, 0.5], [51, 0.5], [58, 0.5], [58, 0.5], [90, -0.1], [90, -0.1], [137, 1.1], [137, 1.1], [163, 1.1], [163, 1.1], [205, 1.81], [205, 1.81], [230, 1.56], [230, 1.56], [300, 1.44], [300, 1.44], [332, 1.31], [332, 1.31], [350, 1.47], [350, 1.47], [369, 1.22], [369, 1.22]]}, {"at": "q = (1/2, 1/4, 1/4)", "percent_of_zone": 25.0, "modes_as_cm-1_and_gruneisen_parameter": [[39, -1.1], [41, -1.1], [46, -0.1], [52, 0.2], [57, 0.8], [62, 0.9], [87, 0.1], [95, 0.4], [124, 1.1], [139, 1.2], [162, 1.1], [170, 1.04], [200, 1.75], [216, 1.65], [227, 1.54], [232, 1.59], [288, 1.5], [306, 1.38], [327, 1.42], [337, 1.31], [348, 1.41], [354, 1.46], [365, 1.23], [369, 1.28]]}]}, "measured": ["The measured bulk modulus is 60 ± 8 GPa, by high-pressure x-ray diffraction (Werner et al., Physical Review B, 1981).", "Measured: bulk modulus 60 GPa (isothermal, static compression).", "Measured: bulk modulus 67 GPa (chalcopyrite).", "Measured: density 4.58 g/cm³.", "Measured: density 4.7 g/cm³.", "Measured: density 4.702 g/cm³ (298 K).", "Measured: heat capacity 97.6 J/(mol K) (292 K).", "Measured: linear thermal expansion coefficient 3.33 10⁻⁶/K (chalcopyrite, 301 K, average over axes, X-ray powder diffraction).", "Measured: linear thermal expansion coefficient 17.3 10⁻⁶/K (in the basal plane, 298 to 773 K).", "Measured: linear thermal expansion coefficient -18.7 10⁻⁶/K (single crystal, along c).", "Measured: linear thermal expansion coefficient 20.1 10⁻⁶/K (in the basal plane, 298 to 973 K).", "Measured: linear thermal expansion coefficient -16.7 10⁻⁶/K (along c, 298 to 973 K).", "Measured: volume 21.30 Å³/atom (diffraction).", "Measured: volume 21.15 Å³/atom (diffraction)."], "ground_state": {"method": "r²SCAN", "program": "dft", "energy_above_hull_meV_per_atom": 0, "magnetic_order": "none"}, "notes_on_the_results": {"notes": ["As a check, a set that samples the zone more coarsely (3 special wavevectors, in supercells of up to 32 atoms) gives a mean coefficient of 7.1 × 10⁻⁶/K and a mean Grüneisen parameter of 0.82, both at 300 K. Along an axis the two sets' coefficients differ by up to 0.3 × 10⁻⁶/K. Both sets were chosen by the learned potentials PET-OMAD and PET-MAD, which give 9.0 and 6.1 × 10⁻⁶/K for the mean coefficient at 300 K, on structures that the potentials relaxed and DFT didn't.", "In the coarser set of wavevectors, the Grüneisen parameters of the groups of modes differ by up to 0.06, and their mean frequencies by up to 1%.", "Modes with a negative Grüneisen parameter cancel 16% of what the rest adds to the mean coefficient. In the coarser set that share is 18%.", "In DFT the crystal has no imaginary mode at the wavevectors that were calculated for these numbers, near the volume that zero-point motion gives it. It is stable throughout the zone in the learned potentials PET-OMAD, PET-MAD and PET-OMat, on structures that the potentials relaxed and DFT didn't.", "A separate calculation of its harmonic spectrum, by frozen waves, found no imaginary mode at its own wavevectors.", "The remaining notes are on the crystal's structure and ground state.", "The crystal's relaxation began in space group Cc with 8 atoms in the primitive cell, and ended within 0.03 Å of the higher symmetry of space group I-42d."]}, "run_times": {"this_property": ["The learned potential PET-OMAD, relaxation, and quasi-harmonic phonons in supercells (8-atom unit cell): 2.7 min on 4 vCPUs (AMD EPYC).", "The learned potential PET-MAD, relaxation, and quasi-harmonic phonons in supercells (8-atom unit cell): 2.7 min on 4 vCPUs (AMD EPYC).", "The learned potential PET-OMat, relaxation, and quasi-harmonic phonons in supercells (8-atom unit cell): 1.7 min on 4 vCPUs (AMD EPYC).", "r²SCAN single point, 12 runs (8 atoms, 147 k-points): 11 to 16 s each on 4 vCPUs (AMD EPYC), summing to 3.0 min.", "r²SCAN single point, 344 runs (32 atoms): from 18 s (32 k-points) to 47 s (48 k-points) on 16 vCPUs, summing to 3.0 h.", "Together these used 48 vCPU-hours."]}}